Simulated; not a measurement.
{"series": "desorption of a radical, as the face changes (reaction: CH₃* → CH₃(g); crystal: InAs; cover of the other sites: none; other atom's group: nothing)", "what_changes": "the face", "about": "These values are gathered from the members' own records, and the series may have further members that aren't given here. A pair of members is compared in the methods that have both. The methods disagree on it if two put it in opposite orders, each by more than any stated margin, and it's otherwise too close to tell if one is within that margin. Signs are counted likewise. A percentage is null where the mean size is within the margin. Agreement between methods doesn't show that they're right.", "quantities": [{"quantity": "the desorption energy, in eV", "methods_and_checks": ["Plane-wave PAW DFT on slabs in the DFT code, with no zero-point terms. A learned potential proposed the structures, r²SCAN+rVV10 converged them, and any other method is a single point on those. Too few measurements were found to check this sort of step. Against the measured barrier to methyl's desorption from GaAs(001), whose face and coverage needn't be ours, r²SCAN+rVV10 was 0.37 eV too low (19% of its size). On the same structures the error was 0.26 eV (13%) in HSE06-D3(BJ), 0.36 eV (18%) in rev-vdW-DF2, 0.74 eV (38%) in RPBE. RPBE has no dispersion term, so can put a state that dispersion binds, as it does a large adsorbed molecule, far too high. The methods' agreement is therefore also counted without it."], "members": [{"member": "(001)-β2(2×4), at a surface As atom", "r²SCAN+rVV10": 1.53, "HSE06-D3(BJ)": 1.66, "rev-vdW-DF2": 1.64, "RPBE": 1.29}, {"member": "(110), at a surface In atom", "r²SCAN+rVV10": 1.03, "HSE06-D3(BJ)": 1.13, "rev-vdW-DF2": 1.13, "RPBE": 0.78}, {"member": "(111)B-2×2, at a surface As adatom", "r²SCAN+rVV10": 0.92, "HSE06-D3(BJ)": 1.01, "rev-vdW-DF2": 1.02, "RPBE": 0.74}], "agreement": {"margin": 0.03, "all methods but RPBE": {"on_each_member's_sign": {"agree": 3, "disagree": 0}, "on_each_pair's_order": {"agree": 3, "disagree": 0}}, "all methods": {"on_each_member's_sign": {"agree": 3, "disagree": 0}, "on_each_pair's_order": {"agree": 3, "disagree": 0}}, "HSE06-D3(BJ) against r²SCAN+rVV10": {"on_each_member's_sign": {"agree": 3, "disagree": 0}, "on_each_pair's_order": {"agree": 3, "disagree": 0}, "mean_difference": 0.107, "mean_absolute_difference_as_percent_of_the_mean_size": 9.2, "mean_absolute_difference_in_changes_between_members_as_percent_of_their_mean_size": 6.6}, "rev-vdW-DF2 against r²SCAN+rVV10": {"on_each_member's_sign": {"agree": 3, "disagree": 0}, "on_each_pair's_order": {"agree": 3, "disagree": 0}, "mean_difference": 0.103, "mean_absolute_difference_as_percent_of_the_mean_size": 8.9, "mean_absolute_difference_in_changes_between_members_as_percent_of_their_mean_size": 1.6}, "RPBE against r²SCAN+rVV10": {"on_each_member's_sign": {"agree": 3, "disagree": 0}, "on_each_pair's_order": {"agree": 3, "disagree": 0}, "mean_difference": -0.223, "mean_absolute_difference_as_percent_of_the_mean_size": 19.3, "mean_absolute_difference_in_changes_between_members_as_percent_of_their_mean_size": 11.5}}}]}